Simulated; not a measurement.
{"formula": "Mg2Pd4InSb", "space_group": "R-3m", "property": "relaxed structure and formation energy", "method": {"name": "r²SCAN", "program": "dft", "known_error": "On alloys and other crystals with few anions or none in our tests, it missed measured formation enthalpies by 0.05 eV per atom and volumes by 1.5% on average. Its competing phases and elements may have used any of our builds. Put on one zero, their energies agreed within 0.13 meV per atom in nine of ten, but about one magnetic run in fifty ended in another state."}, "notes": ["A learned potential took the relaxation's first steps, and DFT finished it. No distortion of lower symmetry was looked for, except any that an order of spins or orbitals brings, so the crystal may be unstable against one.", "The values with spin–orbit coupling rest on a further run, with no atom moved. All the others leave it out.", "The hull is built from a list of measured and predicted phases of these elements, in the same method. Most of those were relaxed by a learned potential and then loosely by DFT, which in a few left the potential's cell as it was.", "In our tests the cohesive energies of 22 transition metals missed by 0.4 eV per atom on average, and a compound carries its elements' errors in proportion.", "The states at the Fermi level are averaged over about 0.1 eV.", "A label such as Pd1 counts that element's sites, in the structure's order.", "Our list of phases has no other structure of this formula, so none was compared."], "values": {"formation_energy_eV_per_atom": -0.655, "energy_above_hull_meV_per_atom": 10, "cohesive_energy_eV_per_atom": 3.75, "band_gap_eV": 0.0, "states_at_fermi_level_per_eV_per_atom": 0.33, "unenhanced_sommerfeld_coefficient_mJ_per_K2_per_mol_of_atoms": 0.77, "density_g_per_cm3": 8.79, "volume_Å3_per_atom": 16.79, "magnetic_order": "none", "formation_energy_with_spin_orbit_eV_per_atom": -0.649, "band_gap_with_spin_orbit_eV": 0.0, "states_at_fermi_level_with_spin_orbit_per_eV_per_atom": 0.33, "dimensions_of_bonding": 3, "is_polar": false, "nearest_neighbours_Å": {"Mg–Pd": 2.76, "Pd–Sb": 2.79, "Pd–In": 2.8}, "neighbours": {"Mg": "8 Pd (1 at 2.76, 3 at 2.78 and 4 at 2.81 Å), 3 In at 3.20 Å and 3 Sb at 3.25 Å", "Pd1": "3 Sb at 2.79 Å, 1 In at 2.81 Å, 4 Mg at 2.81 Å and 6 Pd (3 at 3.21 and 3 at 3.23 Å)", "Pd2": "4 Mg (1 at 2.76 and 3 at 2.78 Å), 1 Sb at 2.79 Å, 3 In at 2.80 Å and 6 Pd at 3.23 Å", "In": "8 Pd (6 at 2.80 and 2 at 2.81 Å) and 6 Mg at 3.20 Å", "Sb": "8 Pd at 2.79 Å and 6 Mg at 3.25 Å"}, "lowest_mixture_of_other_formulas": [{"formula": "MgPd2In", "space_group": "Fm-3m", "share_of_atoms": 0.355, "formation_energy_eV_per_atom": -0.702, "structure_is_from": "the Materials Project"}, {"formula": "Mg2Pd5Sb", "space_group": "Pbam", "share_of_atoms": 0.29, "formation_energy_eV_per_atom": -0.639, "structure_is_from": "Alexandria"}, {"formula": "MgPdSb", "space_group": "F-43m", "share_of_atoms": 0.266, "formation_energy_eV_per_atom": -0.668, "structure_is_from": "the Materials Project"}, {"formula": "Pd13In9", "space_group": "P-3m1", "share_of_atoms": 0.089, "formation_energy_eV_per_atom": -0.588, "structure_is_by_analogy": true}], "energy_above_that_mixture_meV_per_atom": 10}, "structure": {"cell": {"a": 4.565, "c": 22.333}, "sites": [["Mg", "6c", 0, 0, 0.2517], ["Pd", "6c", 0, 0, 0.1257], ["Pd", "6c", 0, 0, 0.3751], ["In", "3a", 0, 0, 0], ["Sb", "3b", 0, 0, 0.5]], "relaxed_in": "r²SCAN", "before_relaxation": {"source": "a calculated one from the Alexandria database", "space_group": "R-3m", "cell": {"a": 4.592, "c": 22.663}, "sites": [["Mg", "6c", 0, 0, 0.2519], ["Pd", "6c", 0, 0, 0.1249], ["Pd", "6c", 0, 0, 0.3758], ["In", "3a", 0, 0, 0], ["Sb", "3b", 0, 0, 0.5]]}}, "notes_on_the_results": {"notes": ["The formation energy is relative to hcp Mg, fcc Pd (ferromagnetic in r²SCAN, unlike the real metal; the moments lower that metal by about 10 meV per Pd atom), tetragonal In and rhombohedral Sb.", "No lower state came from starting with parallel spins."]}, "run_times": {"relaxation_and_ground_state": ["The learned potential PET-MAD, first guess at the structure, which DFT may not use (8 atoms): 9 s on 4 vCPUs (AMD EPYC).", "r²SCAN single point, 5 runs (8 atoms): from 6 s (64 k-points, spin-polarised) to 15 s (864 k-points) on 4 vCPUs (AMD EPYC), summing to 50 s.", "r²SCAN relaxation (8 atoms, 256 k-points, 5 steps): 18 s on 4 vCPUs (AMD EPYC).", "r²SCAN single point with band energies (8 atoms, 392 k-points, bands at 180 k-points): 12 s on 16 vCPUs (AMD EPYC).", "r²SCAN single point with density of states (8 atoms, 196 k-points, 1,568-point k-mesh for the density of states): 13 s on 4 vCPUs (AMD EPYC).", "r²SCAN+SOC single point with density of states (8 atoms, 196 k-points, 1,568-point k-mesh for the density of states): 16 s on 16 vCPUs (AMD EPYC).", "Together these used 13 vCPU-minutes."]}}